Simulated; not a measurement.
{"material": "amorphous SiO₂/largely crystalline HfO₂ with an oxide layer of 75% Sc and 25% Sm", "family": "dipole layers between amorphous silica and largely crystalline hafnia", "design": {"dopant": "Sm", "codopant": "Sc", "share": 75}, "added_cations_1e14_per_cm2": {"Sc": 5.44, "Sm": 1.81}, "method": "Learned potentials made this structure. NEP89 quenched the two films, and PET-MAD relaxed them, and then, with every mass set to 25 u, melted the middle of the stack at 5000 K, held it at 3200 K for 4.5 ps, cooled it to 1400 K in 9 ps and then to 100 K, and relaxed it. r²SCAN in our DFT code at 500 eV (PAW, Γ point, dipole correction) then relaxed it for up to 12 steps, towards 0.12 eV/Å. Atoms tagged 0 stayed where the potentials put them, and those tagged 2 moved as one body. The undoped stacks' and crystalline oxides' values were calculated beforehand in our DFT code, with the same PAW files. A threshold shift is the vacuum step of a blank, which is the same stack with a layer of HfO₂, less this stack's. The learned potential is poor for open 4f shells, so it melted Y in place of Sm, and only the DFT relaxation tells the two apart. There Sm is trivalent, with its 4f electrons held in the core, so their levels are left out of the gap.", "check_against_measurements": "This method missed its check: for six elements, differences between mean shifts were 0.32 V off, where 0.25 was allowed and predicting no change gives 0.44. That supports a large change's direction, and not its size. The other quantities are unchecked. Measured with Sc alone, in other stacks: −0.05 V for a whole film of its oxide, with fixed charge taken out (Adachi et al., ECS Transactions 11(4), 157, 2007). No measured shift was compared for Sm.", "limits": "There is no silicon channel, gate metal or fixed charge, and the layer was put at the interface by hand. The potentials have no explicit long-range electrostatics. PET-MAD's energies favour large dipoles more than r²SCAN's do, so it probably exaggerates differences between layers. The slab's free faces can set its gap. The melt's height is fixed by an assumed volume for each oxide, which the added thickness mostly repeats.", "note": "This is one small glass. Its step scatters from glass to glass by 0.6 to 1.2 V, depending on the layer, so only the mean of many is a prediction. A state's shares are as our DFT code divides it among the atoms, and another division would give other shares.", "caution": "Some of these results are doubtful; see the notes after them.", "zero_of_the_shifts": "The blank only adds HfO₂ to HfO₂, which should shift nothing, yet its vacuum step lies 0.26 ± 0.05 V from that of the stack with no layer, for an unknown cause. So the zero of these shifts is unsure by about that much, and those from the blank were mostly more negative than the measured ones. This layer's mean shift is negative from the blank and positive from the stack with no layer, so the calculation doesn't show which way it moves a threshold.", "threshold_shift_of_all_cells_V": {"mean": -0.193, "standard_error": 0.064, "cells": 128, "mean_from_the_stack_with_no_layer": 0.072}, "r2SCAN": {"vacuum_step_hafnia_less_silica_eV": -0.548, "slab_gap_eV": 4.254, "highest_filled_state_shares": {"O": 0.94, "Si": 0.0, "Hf": 0.05, "Sm": 0.0, "Sc": 0.0}, "lowest_empty_state_shares": {"O": 0.39, "Si": 0.0, "Hf": 0.6, "Sm": 0.0, "Sc": 0.01}, "threshold_shift_V": -0.403, "largest_force_left_eV_per_angstrom": 0.05, "dopants": {"Sc": {"effective_coordination_number": 5.01, "oxygen_bond_angstrom": 2.074, "share_of_its_oxygens_on_Si": 0.57, "share_of_its_oxygens_on_Hf": 0.43}, "Sm": {"effective_coordination_number": 4.46, "oxygen_bond_angstrom": 2.313, "share_of_its_oxygens_on_Si": 0.4, "share_of_its_oxygens_on_Hf": 0.7}}, "Si_O_Si_bridges": 39, "oxygens_on_one_Si": 18, "O_O_bonds": 0}, "structure_from_the_learned_potentials": {"cell_angstrom": [10.5, 10.5, 29.0], "elements": "O O O O Si O O Si O O O Si O O Si O O Si O O O O O O O O O O Si O Si O Si O O Si O Si O O O O Si O Si O O Si O O Si Si Si O O Si O O O O O Si Si O Si Si O Si Si Si O O O O O O O O O O Hf Hf Hf Hf Hf O Hf O O Hf Hf O O O O O O O O Hf O O O Hf Hf O Hf O O Hf Hf O Hf O O Hf O O O O O O Hf O O Hf Hf Hf O O Hf Hf Hf O Hf O O O O O O O O O O Sm O Sc O O O Sm O O O O Sc Sc O Sc Sc Sc O O", "tags": "01000010101100001000110010110110011101110110101010101000111111100011011021212121222121112212122222112212122111122221211112211211211122221111122111111111111111111111", "positions_angstrom": [[1.927, 1.31, 7.847], [8.816, 5.229, 11.43], [3.949, 4.829, 6.076], [0.362, 1.265, 5.726], [1.901, 1.433, 6.215], [4.692, 8.739, 5.592], [6.663, 6.348, 12.358], [2.369, 4.428, 6.206], [0.862, 1.018, 18.01], [0.579, 6.617, 7.65], [0.617, 6.866, 11.729], [1.352, 3.62, 14.784], [9.398, 4.539, 7.427], [5.057, 4.369, 8.277], [8.849, 8.543, 6.272], [2.846, 0.21, 5.7], [0.603, 9.389, 12.558], [0.757, 1.27, 8.964], [10.086, 7.746, 5.551], [2.122, 8.178, 6.071], [5.952, 8.835, 12.208], [6.345, 4.761, 10.563], [7.41, 8.107, 5.639], [7.438, 3.297, 8.653], [5.25, 2.497, 9.919], [5.612, 6.641, 6.886], [4.924, 8.034, 9.892], [1.594, 10.493, 9.838], [5.364, 5.053, 6.846], [8.972, 7.715, 12.816], [10.391, 5.429, 11.286], [6.166, 9.104, 7.71], [8.04, 3.655, 7.175], [0.652, 4.516, 12.323], [0.214, 5.164, 9.742], [8.457, 8.335, 9.451], [9.86, 1.13, 8.159], [7.023, 9.966, 11.647], [10.265, 3.797, 15.162], [8.218, 10.206, 12.71], [2.357, 2.89, 5.653], [7.482, 9.548, 10.118], [7.423, 5.898, 11.029], [6.804, 4.389, 6.365], [8.476, 10.492, 14.347], [1.598, 4.3, 7.662], [3.366, 1.397, 11.356], [5.981, 8.136, 6.403], [3.329, 9.328, 11.613], [1.528, 5.65, 5.452], [3.059, 0.009, 10.48], [9.491, 1.085, 6.572], [4.979, 1.858, 11.348], [8.904, 10.156, 6.12], [3.611, 9.394, 7.898], [0.962, 7.053, 6.133], [5.135, 2.904, 12.536], [9.78, 8.508, 10.349], [7.67, 6.954, 9.823], [0.792, 2.396, 10.095], [6.154, 0.82, 11.722], [9.702, 8.77, 18.919], [4.574, 8.207, 11.497], [8.875, 8.168, 7.846], [4.966, 9.235, 8.789], [0.256, 5.11, 8.165], [4.049, 6.897, 12.19], [6.056, 3.737, 9.35], [3.306, 9.262, 6.299], [10.2, 8.267, 11.927], [4.54, 0.026, 9.713], [8.444, 2.309, 6.352], [2.466, 6.423, 23.486], [2.646, 0.031, 19.889], [2.462, 1.174, 23.489], [0.017, 6.169, 17.32], [5.964, 8.863, 23.545], [7.585, 5.587, 17.807], [4.211, 1.213, 21.535], [4.541, 5.749, 17.272], [9.465, 5.052, 22.015], [4.215, 2.467, 23.119], [0.716, 7.715, 23.117], [6.78, 9.007, 16.993], [7.713, 7.716, 23.117], [4.842, 5.998, 14.66], [0.528, 5.796, 19.137], [9.288, 10.107, 19.779], [7.714, 1.216, 21.534], [0.715, 2.465, 23.118], [0.958, 2.202, 19.551], [2.465, 8.864, 23.549], [9.599, 7.46, 19.847], [0.716, 3.937, 21.729], [0.71, 1.215, 21.533], [2.465, 3.615, 23.547], [9.463, 6.42, 23.487], [7.712, 6.466, 21.532], [2.088, 5.052, 14.686], [3.764, 7.216, 15.886], [5.963, 6.422, 23.487], [9.465, 3.611, 23.54], [9.125, 5.066, 19.9], [2.467, 10.302, 22.02], [2.292, 9.814, 18.031], [5.964, 1.174, 23.489], [5.964, 5.052, 22.016], [8.37, 3.411, 16.992], [3.284, 7.98, 17.882], [7.625, 6.809, 19.393], [4.401, 1.519, 19.521], [7.714, 9.189, 21.729], [5.964, 10.302, 22.019], [9.465, 8.86, 23.54], [5.965, 3.614, 23.544], [5.888, 2.223, 14.351], [4.212, 6.464, 21.53], [5.061, 2.916, 16.057], [2.521, 5.748, 19.689], [6.28, 2.499, 19.208], [2.862, 2.727, 19.578], [4.214, 3.937, 21.73], [4.214, 7.714, 23.117], [9.07, 2.268, 19.318], [7.776, 9.192, 15.109], [7.715, 2.467, 23.118], [7.615, 0.832, 19.374], [7.811, 3.818, 18.882], [4.214, 9.187, 21.73], [4.053, 0.658, 17.759], [3.447, 1.615, 16.109], [4.308, 6.518, 19.081], [9.466, 10.302, 22.017], [0.718, 9.188, 21.73], [2.465, 5.052, 22.017], [7.714, 3.938, 21.728], [5.878, 0.01, 19.968], [6.476, 4.098, 14.201], [4.206, 0.962, 14.403], [6.015, 7.866, 18.701], [5.232, 8.485, 15.855], [9.465, 1.17, 23.49], [0.714, 6.463, 21.532], [0.575, 3.881, 18.67], [7.574, 1.295, 14.676], [2.12, 9.931, 13.925], [6.048, 5.395, 19.86], [5.111, 5.034, 12.829], [9.945, 0.324, 14.902], [2.313, 10.344, 16.042], [7.299, 0.307, 17.49], [10.018, 1.948, 16.45], [0.622, 8.798, 18.241], [8.445, 8.347, 17.94], [2.539, 7.836, 14.41], [1.67, 2.472, 13.638], [9.187, 5.218, 16.267], [7.373, 7.491, 13.912], [7.696, 6.236, 15.339], [2.245, 6.077, 12.999], [6.043, 4.973, 15.952], [1.893, 3.066, 11.752], [1.828, 2.777, 16.133], [3.225, 4.549, 12.088]]}, "structure_after_r2SCAN": {"cell_angstrom": [10.5, 10.5, 29.0], "elements": "O O O O Si O O Si O O O Si O O Si O O Si O O O O O O O O O O Si O Si O Si O O Si O Si O O O O Si O Si O O Si O O Si Si Si O O Si O O O O O Si Si O Si Si O Si Si Si O O O O O O O O O O Hf Hf Hf Hf Hf O Hf O O Hf Hf O O O O O O O O Hf O O O Hf Hf O Hf O O Hf Hf O Hf O O Hf O O O O O O Hf O O Hf Hf Hf O O Hf Hf Hf O Hf O O O O O O O O O O Sm O Sc O O O Sm O O O O Sc Sc O Sc Sc Sc O O", "tags": "01000010101100001000110010110110011101110110101010101000111111100011011021212121222121112212122222112212122111122221211112211211211122221111122111111111111111111111", "positions_angstrom": [[1.927, 1.31, 7.847], [8.766, 5.139, 11.378], [3.949, 4.829, 6.076], [0.362, 1.265, 5.726], [1.901, 1.433, 6.215], [4.692, 8.739, 5.592], [6.596, 6.269, 12.324], [2.369, 4.428, 6.206], [0.725, 0.764, 17.977], [0.579, 6.617, 7.65], [0.561, 6.755, 11.76], [1.28, 3.501, 14.853], [9.398, 4.539, 7.427], [5.057, 4.369, 8.277], [8.849, 8.543, 6.272], [2.846, 0.21, 5.7], [0.479, 9.344, 12.406], [0.757, 1.27, 8.964], [10.086, 7.746, 5.551], [2.122, 8.178, 6.071], [5.869, 8.753, 12.162], [6.299, 4.664, 10.577], [7.41, 8.107, 5.639], [7.438, 3.297, 8.653], [5.216, 2.427, 9.873], [5.612, 6.641, 6.886], [4.89, 7.992, 9.834], [1.546, 10.454, 9.793], [5.364, 5.053, 6.846], [8.886, 7.613, 12.766], [10.348, 5.325, 11.286], [6.166, 9.104, 7.71], [8.04, 3.655, 7.175], [0.574, 4.392, 12.326], [0.211, 5.132, 9.738], [8.402, 8.239, 9.429], [9.86, 1.13, 8.159], [6.963, 9.865, 11.614], [10.175, 3.639, 15.163], [8.148, 10.095, 12.671], [2.357, 2.89, 5.653], [7.439, 9.453, 10.091], [7.373, 5.823, 11.007], [6.804, 4.389, 6.365], [8.426, 10.336, 14.299], [1.598, 4.3, 7.662], [3.312, 1.31, 11.337], [5.981, 8.136, 6.403], [3.26, 9.225, 11.526], [1.528, 5.65, 5.452], [3.006, -0.06, 10.444], [9.491, 1.085, 6.572], [4.935, 1.753, 11.295], [8.904, 10.156, 6.12], [3.611, 9.394, 7.898], [0.962, 7.053, 6.133], [5.077, 2.778, 12.499], [9.734, 8.336, 10.301], [7.595, 6.856, 9.768], [0.79, 2.382, 10.092], [6.129, 0.737, 11.668], [9.567, 8.506, 18.821], [4.507, 8.106, 11.436], [8.875, 8.168, 7.846], [4.966, 9.235, 8.789], [0.256, 5.11, 8.165], [3.986, 6.784, 12.093], [6.03, 3.677, 9.337], [3.306, 9.262, 6.299], [10.122, 8.144, 11.887], [4.519, 0.005, 9.72], [8.444, 2.309, 6.352], [2.299, 6.109, 23.388], [2.524, -0.273, 19.793], [2.295, 0.86, 23.391], [-0.15, 5.948, 17.26], [5.797, 8.549, 23.447], [7.412, 5.397, 17.719], [4.044, 0.899, 21.437], [4.39, 5.501, 17.188], [9.298, 4.738, 21.917], [4.048, 2.152, 23.021], [0.548, 7.401, 23.019], [6.65, 8.715, 16.896], [7.546, 7.402, 23.018], [4.643, 5.727, 14.563], [0.36, 5.519, 19.055], [9.115, 9.836, 19.68], [7.546, 0.902, 21.436], [0.548, 2.151, 23.02], [0.813, 1.953, 19.495], [2.298, 8.549, 23.45], [9.457, 7.206, 19.767], [0.549, 3.623, 21.631], [0.543, 0.9, 21.435], [2.298, 3.3, 23.448], [9.296, 6.106, 23.389], [7.545, 6.151, 21.434], [1.962, 4.958, 14.715], [3.603, 6.968, 15.8], [5.796, 6.108, 23.389], [9.298, 3.297, 23.442], [8.94, 4.787, 19.793], [2.3, 9.988, 21.922], [2.144, 9.602, 17.923], [5.797, 0.859, 23.391], [5.797, 4.738, 21.918], [8.089, 3.276, 16.841], [3.144, 7.75, 17.755], [7.471, 6.569, 19.324], [4.246, 1.252, 19.452], [7.547, 8.874, 21.631], [5.797, 9.988, 21.921], [9.298, 8.546, 23.442], [5.798, 3.3, 23.446], [5.874, 2.082, 14.301], [4.045, 6.149, 21.432], [5.012, 2.763, 15.981], [2.356, 5.499, 19.564], [6.093, 2.227, 19.142], [2.696, 2.46, 19.552], [4.047, 3.622, 21.632], [4.047, 7.4, 23.019], [8.847, 2.013, 19.074], [7.675, 9.066, 15.044], [7.548, 2.152, 23.02], [7.436, 0.562, 19.275], [7.58, 3.592, 18.768], [4.047, 8.872, 21.632], [3.93, 0.462, 17.665], [3.384, 1.468, 16.034], [4.146, 6.271, 18.976], [9.299, 9.987, 21.919], [0.551, 8.874, 21.632], [2.298, 4.737, 21.919], [7.547, 3.624, 21.63], [5.706, -0.268, 19.876], [6.456, 3.953, 14.138], [4.198, 0.817, 14.344], [5.861, 7.617, 18.628], [5.147, 8.161, 15.708], [9.298, 0.855, 23.392], [0.546, 6.148, 21.434], [0.397, 3.608, 18.586], [7.589, 1.173, 14.687], [2.004, 9.864, 13.84], [5.899, 5.105, 19.753], [5.063, 4.89, 12.759], [9.92, 0.091, 14.814], [2.2, 10.235, 15.984], [7.094, 0.026, 17.402], [9.786, 1.761, 16.448], [0.481, 8.563, 18.136], [8.31, 8.086, 17.846], [2.439, 7.674, 14.317], [1.644, 2.364, 13.694], [9.002, 5.064, 16.186], [7.264, 7.401, 13.869], [7.526, 6.159, 15.306], [2.198, 5.964, 13.006], [5.918, 4.788, 15.886], [1.852, 2.966, 11.801], [1.802, 2.674, 16.18], [3.161, 4.425, 12.092]]}, "notes_on_the_results": {"known_limit": "Where our DFT code holds a lanthanide's 4f shell in the core, it uses pslibrary's PAW files with an added f projector. That projector was set by agreement with VASP, so a repeat in VASP isn't wholly independent. "}, "run_times": ["melt and quench of 2 cells with the learned potential PET-MAD, 64 runs (164 atoms): 2,531 to 5,647 s each on 4 vCPUs (AMD EPYC, Intel Xeon).", "r²SCAN relaxation in our DFT code, 128 runs (164 atoms): 131 to 772 s each on 16 vCPUs (AMD EPYC, Intel Xeon).", "HSE06 single point in our DFT code, 4 runs (164 atoms): 539 to 1,003 s each on 16 vCPUs (AMD EPYC, Intel Xeon)."]}